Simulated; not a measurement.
{"material": "amorphous Tm₂O₃ on 4H-SiC", "family": "amorphous insulators on GaN and silicon carbide", "design": {"channel": "4H-SiC", "host": "Tm", "guest": null, "share": 0.5, "nitrogen": 0}, "what": "one periodic stack of amorphous Tm₂O₃ and 4H-SiC(0001), with two interfaces", "formula": "Tm36C120H24O66Si120", "method": "Quenched from the melt with the learned potential PET-MAD, and partly relaxed in r²SCAN (our DFT code) with the channel's inner planes held. The barriers use this stack's line-up, HSE06 edges for the channel, and dielectric-dependent PBE0 edges for the vibrating glass. The channel is two mirrored halves, whose backs are capped with hydrogen and face each other across a gap.", "check_against_measurements": {"summary": "Barriers for holes were compared with 18 photoemission values from three groups, mostly of simple oxides on GaN. A change of insulator within one group's values was 0.63 eV off, against 1.03 eV for predicting no change, but among the metal oxides alone it was hardly better than predicting no change. Barriers for electrons failed the same check (1.6 eV off, no better than no change), and oxynitrides, the interface's own dipole and the other properties are unchecked.", "properties": {"barrier for holes": {"bar": "missed, with an error in a change of 0.63 eV, where 0.5 was allowed and predicting no change gives 1.03", "least_change_taken_as_resolved": "0.65 eV"}}, "failed": {"barrier for electrons": "an error in a change of 1.63 eV, against a bar of 0.50 and 1.60 for predicting no change"}}, "known_limit": "Against 12 measured cases on GaN and SiC, ten of this method's conduction edges were within about 0.8 eV, as often high as low. MgO's was about 3 eV too low, and that of an oxide of Al and Ti 1.5 eV too high. So a change in the barrier for electrons between insulators was no better than predicting none. Where our DFT code holds a lanthanide's 4f shell in the core, it uses pslibrary's PAW files with an added f projector. That projector was set by agreement with VASP, so a repeat in VASP isn't wholly independent.", "caveats": ["The learned potential treated Tm as Lu. DFT has Tm with its 4f shell in the core, so the edges leave out any 4f levels.", "By our own rule, a cell is partly crystallised if its cations' strongest Bragg peak is over half a perfect crystal's. Glassy ones have 0.15 to 0.4 of it, and some lie between.", "The hybrid's gaps of these glasses can miss those of real films by about 2 eV either way. Silica's is 9.9 eV against a measured 8.9 (Afanas'ev and Stesmans, 2000), and MgO's barriers on GaN are 2.3 eV for holes and 0.1 for electrons, against a measured 1.2 and 2.8 (Supardan and colleagues, 2019)."], "quench_ps": 13.8, "partly_crystallised": false, "strongest_bragg_peak_of_the_cations": 0.432, "barriers_ev": {"electrons": 0.005, "holes": 2.518}, "r2scan_gap_at_one_k_point_ev": 2.155, "largest_force_left_ev_angstrom": 0.084, "structure_from_learned_potential": {"lattice_angstrom": [[9.228, 5.328, 0.0], [-9.228, 5.328, 0.0], [0.0, 0.0, 44.775]], "sites_fractional": [["Si", 0.0005, 0.5053, 0.6137], ["Si", 0.1733, 0.8358, 0.6123], ["Si", 0.9969, 0.0007, 0.6124], ["Si", 0.1657, 0.3343, 0.6132], ["Si", 0.3317, 0.6659, 0.6122], ["Si", 0.3297, 0.1648, 0.611], ["Si", 0.4989, 0.5014, 0.6114], ["Si", 0.6624, 0.8311, 0.6126], ["Si", 0.5012, 0.0042, 0.6124], ["Si", 0.6676, 0.3403, 0.6127], ["Si", 0.8345, 0.6719, 0.6119], ["Si", 0.832, 0.1674, 0.6124], ["C", 0.1665, 0.6672, 0.598], ["C", 0.3352, 0.0018, 0.5973], ["C", 0.1639, 0.1676, 0.5982], ["C", 0.3315, 0.4995, 0.5981], ["C", 0.4981, 0.835, 0.5985], ["C", 0.4985, 0.3337, 0.5981], ["C", 0.6663, 0.6675, 0.5977], ["C", 0.8304, 0.9997, 0.5982], ["C", 0.6675, 0.1715, 0.5988], ["C", 0.8341, 0.504, 0.5985], ["C", 0.0036, 0.8366, 0.5988], ["C", 0.9996, 0.3359, 0.5992], ["Si", 0.1664, 0.6665, 0.556], ["Si", 0.3336, 1.0, 0.5556], ["Si", 0.1659, 0.1669, 0.556], ["Si", 0.3326, 0.4997, 0.5559], ["Si", 0.4995, 0.8337, 0.5561], ["Si", 0.4999, 0.3334, 0.5558], ["Si", 0.6666, 0.6669, 0.5558], ["Si", 0.8327, 0.9999, 0.556], ["Si", 0.6668, 0.1676, 0.5561], ["Si", 0.8335, 0.5006, 0.5561], ["Si", 0.0008, 0.8339, 0.5562], ["Si", 0.0001, 0.334, 0.5564], ["C", 0.1667, 0.5, 0.5419], ["C", 0.3333, 0.8333, 0.5419], ["C", 0.1667, 1.0, 0.5419], ["C", 0.3333, 0.3333, 0.5419], ["C", 0.5, 0.6667, 0.5419], ["C", 0.5, 0.1667, 0.5419], ["C", 0.6667, 0.5, 0.5419], ["C", 0.8333, 0.8333, 0.5419], ["C", 0.6667, 1.0, 0.5419], ["C", 0.8333, 0.3333, 0.5419], ["C", 0.0, 0.6667, 0.5419], ["C", 0.0, 0.1667, 0.5419], ["Si", 0.1667, 0.5, 0.4996], ["Si", 0.3333, 0.8333, 0.4996], ["Si", 0.1667, 1.0, 0.4996], ["Si", 0.3333, 0.3333, 0.4996], ["Si", 0.5, 0.6667, 0.4996], ["Si", 0.5, 0.1667, 0.4996], ["Si", 0.6667, 0.5, 0.4996], ["Si", 0.8333, 0.8333, 0.4996], ["Si", 0.6667, 1.0, 0.4996], ["Si", 0.8333, 0.3333, 0.4996], ["Si", 0.0, 0.6667, 0.4996], ["Si", 0.0, 0.1667, 0.4996], ["C", 0.1667, 0.6667, 0.4855], ["C", 0.3333, 0.0, 0.4855], ["C", 0.1667, 0.1667, 0.4855], ["C", 0.3333, 0.5, 0.4855], ["C", 0.5, 0.8333, 0.4855], ["C", 0.5, 0.3333, 0.4855], ["C", 0.6667, 0.6667, 0.4855], ["C", 0.8333, 0.0, 0.4855], ["C", 0.6667, 0.1667, 0.4855], ["C", 0.8333, 0.5, 0.4855], ["C", 0.0, 0.8333, 0.4855], ["C", 0.0, 0.3333, 0.4855], ["Si", 0.1667, 0.6667, 0.4433], ["Si", 0.3333, 0.0, 0.4433], ["Si", 0.1667, 0.1667, 0.4433], ["Si", 0.3333, 0.5, 0.4433], ["Si", 0.5, 0.8333, 0.4433], ["Si", 0.5, 0.3333, 0.4433], ["Si", 0.6667, 0.6667, 0.4433], ["Si", 0.8333, 0.0, 0.4433], ["Si", 0.6667, 0.1667, 0.4433], ["Si", 0.8333, 0.5, 0.4433], ["Si", 0.0, 0.8333, 0.4433], ["Si", 0.0, 0.3333, 0.4433], ["C", 1.0, 0.5, 0.4294], ["C", 0.1667, 0.8333, 0.4294], ["C", 0.0, 0.0, 0.4294], ["C", 0.1667, 0.3333, 0.4294], ["C", 0.3333, 0.6667, 0.4294], ["C", 0.3333, 0.1667, 0.4294], ["C", 0.5, 0.5, 0.4294], ["C", 0.6667, 0.8333, 0.4294], ["C", 0.5, 1.0, 0.4294], ["C", 0.6667, 0.3333, 0.4294], ["C", 0.8333, 0.6667, 0.4294], ["C", 0.8333, 0.1667, 0.4294], ["Si", 1.0, 0.5, 0.3871], ["Si", 0.1667, 0.8333, 0.3871], ["Si", 0.0, 0.0, 0.3871], ["Si", 0.1667, 0.3333, 0.3871], ["Si", 0.3333, 0.6667, 0.3871], ["Si", 0.3333, 0.1667, 0.3871], ["Si", 0.5, 0.5, 0.3871], ["Si", 0.6667, 0.8333, 0.3871], ["Si", 0.5, 1.0, 0.3871], ["Si", 0.6667, 0.3333, 0.3871], ["Si", 0.8333, 0.6667, 0.3871], ["Si", 0.8333, 0.1667, 0.3871], ["C", 0.1667, 0.6667, 0.373], ["C", 0.3333, 0.0, 0.373], ["C", 0.1667, 0.1667, 0.373], ["C", 0.3333, 0.5, 0.373], ["C", 0.5, 0.8333, 0.373], ["C", 0.5, 0.3333, 0.373], ["C", 0.6667, 0.6667, 0.373], ["C", 0.8333, 0.0, 0.373], ["C", 0.6667, 0.1667, 0.373], ["C", 0.8333, 0.5, 0.373], ["C", 0.0, 0.8333, 0.373], ["C", 0.0, 0.3333, 0.373], ["H", 0.1667, 0.6667, 0.3491], ["H", 0.3333, 0.0, 0.3491], ["H", 0.1667, 0.1667, 0.3491], ["H", 0.3333, 0.5, 0.3491], ["H", 0.5, 0.8333, 0.3491], ["H", 0.5, 0.3333, 0.3491], ["H", 0.6667, 0.6667, 0.3491], ["H", 0.8333, 0.0, 0.3491], ["H", 0.6667, 0.1667, 0.3491], ["H", 0.8333, 0.5, 0.3491], ["H", 0.0, 0.8333, 0.3491], ["H", 0.0, 0.3333, 0.3491], ["Si", 0.0079, 0.5059, 0.9993], ["Si", 0.1703, 0.8362, 0.0005], ["Si", 0.0016, 0.0012, 0.9995], ["Si", 0.1676, 0.3338, 0.9988], ["Si", 0.3403, 0.6661, 0.0004], ["Si", 0.3357, 0.1671, 0.0014], ["Si", 0.4983, 0.4972, 0.0017], ["Si", 0.6703, 0.8366, 0.0007], ["Si", 0.4997, 0.9962, 0.0001], ["Si", 0.6701, 0.332, 0.9991], ["Si", 0.8312, 0.6676, 0.9968], ["Si", 0.8339, 0.167, 0.0006], ["C", 0.1719, 0.6696, 0.0139], ["C", 0.3353, 0.0007, 0.0147], ["C", 0.1678, 0.1673, 0.0138], ["C", 0.3325, 0.4973, 0.0148], ["C", 0.503, 0.8338, 0.0147], ["C", 0.5042, 0.3329, 0.0143], ["C", 0.6669, 0.6664, 0.0138], ["C", 0.837, 0.0026, 0.0145], ["C", 0.6668, 0.1656, 0.0141], ["C", 0.8364, 0.5021, 0.012], ["C", 0.9995, 0.8324, 0.0129], ["C", 0.0018, 0.3358, 0.0133], ["Si", 0.1674, 0.667, 0.0561], ["Si", 0.3336, 1.0, 0.0565], ["Si", 0.1666, 0.1668, 0.0561], ["Si", 0.3328, 0.4994, 0.0565], ["Si", 0.5005, 0.8334, 0.0564], ["Si", 0.5011, 0.3332, 0.0564], ["Si", 0.667, 0.6667, 0.056], ["Si", 0.8341, 0.0006, 0.0564], ["Si", 0.6665, 0.1665, 0.0562], ["Si", 0.8338, 0.5006, 0.0553], ["Si", 0.9993, 0.8328, 0.0556], ["Si", 0.0005, 0.334, 0.0559], ["C", 0.1667, 0.5, 0.0702], ["C", 0.3333, 0.8333, 0.0702], ["C", 0.1667, 1.0, 0.0702], ["C", 0.3333, 0.3333, 0.0702], ["C", 0.5, 0.6667, 0.0702], ["C", 0.5, 0.1667, 0.0702], ["C", 0.6667, 0.5, 0.0702], ["C", 0.8333, 0.8333, 0.0702], ["C", 0.6667, 1.0, 0.0702], ["C", 0.8333, 0.3333, 0.0702], ["C", 0.0, 0.6667, 0.0702], ["C", 0.0, 0.1667, 0.0702], ["Si", 0.1667, 0.5, 0.1125], ["Si", 0.3333, 0.8333, 0.1125], ["Si", 0.1667, 1.0, 0.1125], ["Si", 0.3333, 0.3333, 0.1125], ["Si", 0.5, 0.6667, 0.1125], ["Si", 0.5, 0.1667, 0.1125], ["Si", 0.6667, 0.5, 0.1125], ["Si", 0.8333, 0.8333, 0.1125], ["Si", 0.6667, 1.0, 0.1125], ["Si", 0.8333, 0.3333, 0.1125], ["Si", 0.0, 0.6667, 0.1125], ["Si", 0.0, 0.1667, 0.1125], ["C", 0.1667, 0.6667, 0.1266], ["C", 0.3333, 0.0, 0.1266], ["C", 0.1667, 0.1667, 0.1266], ["C", 0.3333, 0.5, 0.1266], ["C", 0.5, 0.8333, 0.1266], ["C", 0.5, 0.3333, 0.1266], ["C", 0.6667, 0.6667, 0.1266], ["C", 0.8333, 0.0, 0.1266], ["C", 0.6667, 0.1667, 0.1266], ["C", 0.8333, 0.5, 0.1266], ["C", 0.0, 0.8333, 0.1266], ["C", 0.0, 0.3333, 0.1266], ["Si", 0.1667, 0.6667, 0.1687], ["Si", 0.3333, 0.0, 0.1687], ["Si", 0.1667, 0.1667, 0.1687], ["Si", 0.3333, 0.5, 0.1687], ["Si", 0.5, 0.8333, 0.1687], ["Si", 0.5, 0.3333, 0.1687], ["Si", 0.6667, 0.6667, 0.1687], ["Si", 0.8333, 0.0, 0.1687], ["Si", 0.6667, 0.1667, 0.1687], ["Si", 0.8333, 0.5, 0.1687], ["Si", 0.0, 0.8333, 0.1687], ["Si", 0.0, 0.3333, 0.1687], ["C", 1.0, 0.5, 0.1826], ["C", 0.1667, 0.8333, 0.1826], ["C", 0.0, 0.0, 0.1826], ["C", 0.1667, 0.3333, 0.1826], ["C", 0.3333, 0.6667, 0.1826], ["C", 0.3333, 0.1667, 0.1826], ["C", 0.5, 0.5, 0.1826], ["C", 0.6667, 0.8333, 0.1826], ["C", 0.5, 1.0, 0.1826], ["C", 0.6667, 0.3333, 0.1826], ["C", 0.8333, 0.6667, 0.1826], ["C", 0.8333, 0.1667, 0.1826], ["Si", 1.0, 0.5, 0.2249], ["Si", 0.1667, 0.8333, 0.2249], ["Si", 0.0, 0.0, 0.2249], ["Si", 0.1667, 0.3333, 0.2249], ["Si", 0.3333, 0.6667, 0.2249], ["Si", 0.3333, 0.1667, 0.2249], ["Si", 0.5, 0.5, 0.2249], ["Si", 0.6667, 0.8333, 0.2249], ["Si", 0.5, 1.0, 0.2249], ["Si", 0.6667, 0.3333, 0.2249], ["Si", 0.8333, 0.6667, 0.2249], ["Si", 0.8333, 0.1667, 0.2249], ["C", 0.1667, 0.6667, 0.239], ["C", 0.3333, 0.0, 0.239], ["C", 0.1667, 0.1667, 0.239], ["C", 0.3333, 0.5, 0.239], ["C", 0.5, 0.8333, 0.239], ["C", 0.5, 0.3333, 0.239], ["C", 0.6667, 0.6667, 0.239], ["C", 0.8333, 0.0, 0.239], ["C", 0.6667, 0.1667, 0.239], ["C", 0.8333, 0.5, 0.239], ["C", 0.0, 0.8333, 0.239], ["C", 0.0, 0.3333, 0.239], ["H", 0.1667, 0.6667, 0.2629], ["H", 0.3333, 0.0, 0.2629], ["H", 0.1667, 0.1667, 0.2629], ["H", 0.3333, 0.5, 0.2629], ["H", 0.5, 0.8333, 0.2629], ["H", 0.5, 0.3333, 0.2629], ["H", 0.6667, 0.6667, 0.2629], ["H", 0.8333, 0.0, 0.2629], ["H", 0.6667, 0.1667, 0.2629], ["H", 0.8333, 0.5, 0.2629], ["H", 0.0, 0.8333, 0.2629], ["H", 0.0, 0.3333, 0.2629], ["O", 0.3631, 0.5256, 0.7575], ["Tm", 0.9573, 0.34, 0.6805], ["Tm", 0.8686, 0.3473, 0.9356], ["O", 0.9831, 0.9871, 0.9006], ["Tm", 0.4931, 0.1869, 0.6756], ["Tm", 0.2525, 0.6541, 0.8559], ["O", 0.6816, 0.8461, 0.9647], ["Tm", 0.0216, 0.7513, 0.6803], ["O", 0.1801, 0.8436, 0.9639], ["O", 0.4181, 0.8288, 0.7565], ["O", 0.8213, 0.5429, 0.7898], ["Tm", 0.1547, 0.1482, 0.68], ["O", 0.4979, 0.4746, 0.9058], ["O", 0.68, 0.8359, 0.9068], ["O", 0.8033, 0.2878, 0.8209], ["O", 0.9891, 0.0012, 0.649], ["O", 0.3163, 0.1228, 0.9098], ["O", 0.8914, 0.2097, 0.9014], ["O", 0.8273, 0.1343, 0.7619], ["O", 0.6631, 0.3539, 0.6497], ["Tm", 0.8168, 0.452, 0.741], ["O", 0.4864, 0.4842, 0.9652], ["O", 0.0119, 0.4609, 0.7576], ["Tm", 0.5019, 0.1453, 0.9363], ["O", 0.2044, 0.1276, 0.8482], ["O", 0.3976, 0.6884, 0.706], ["O", 0.3299, 0.659, 0.6487], ["Tm", 0.1159, 0.9473, 0.9296], ["O", 0.9399, 0.9682, 0.8172], ["Tm", 0.329, 0.3282, 0.9356], ["O", 0.6682, 0.798, 0.7873], ["O", 0.219, 0.9504, 0.784], ["Tm", 0.5241, 0.4705, 0.8602], ["O", 0.1505, 0.4321, 0.7092], ["O", 0.8151, 0.6681, 0.9604], ["O", 0.9987, 0.5126, 0.6501], ["O", 0.4288, 0.0356, 0.7108], ["O", 0.8367, 0.6808, 0.6487], ["Tm", 0.313, 0.4756, 0.8025], ["Tm", 0.561, 0.7428, 0.7409], ["Tm", 0.6716, 0.5353, 0.678], ["O", 0.5733, 0.5691, 0.7166], ["O", 0.7428, 0.6338, 0.8499], ["Tm", 0.3646, 0.0801, 0.8655], ["O", 0.5944, 0.3022, 0.7535], ["O", 0.001, 0.0032, 0.9627], ["O", 0.1701, 0.3312, 0.9623], ["O", 0.3752, 0.8859, 0.847], ["O", 0.8311, 0.1681, 0.9639], ["O", 0.4157, 0.3377, 0.799], ["Tm", 0.3683, 0.8345, 0.6799], ["O", 0.1938, 0.8351, 0.6486], ["O", 0.3192, 0.1516, 0.6474], ["Tm", 0.6096, 0.2929, 0.8019], ["O", 0.4904, 0.9901, 0.9638], ["Tm", 0.7535, 0.0348, 0.8029], ["Tm", 0.6336, 0.6607, 0.9369], ["O", 0.5579, 0.0847, 0.8943], ["Tm", 0.1784, 0.1244, 0.7996], ["Tm", 0.0419, 0.2593, 0.7464], ["O", 0.7686, 0.2768, 0.7098], ["Tm", 0.8427, 0.0173, 0.9321], ["Tm", 0.2283, 0.6198, 0.7391], ["Tm", 0.3591, 0.8754, 0.7974], ["Tm", 0.2313, 0.9706, 0.7351], ["O", 0.2274, 0.6317, 0.8054], ["Tm", 0.4305, 0.3673, 0.7439], ["O", 0.3498, 0.6636, 0.9646], ["O", 0.4995, 0.5051, 0.6479], ["Tm", 0.7987, 0.9869, 0.6775], ["O", 0.3453, 0.7238, 0.8987], ["O", 0.0242, 0.5624, 0.8511], ["O", 0.7467, 0.0335, 0.8523], ["O", 0.5654, 0.0712, 0.7928], ["O", 0.181, 0.761, 0.7125], ["O", 0.0833, 0.7591, 0.9059], ["O", 0.0811, 0.9476, 0.7029], ["Tm", 0.9832, 0.481, 0.8049], ["O", 0.7981, 0.4201, 0.8983], ["Tm", 0.9079, 0.6225, 0.8785], ["Tm", 0.3466, 0.5072, 0.68], ["O", 0.0246, 0.5173, 0.9619], ["Tm", 0.8066, 0.7378, 0.8073], ["Tm", 0.2151, 0.6968, 0.9366], ["Tm", 0.626, 0.089, 0.7389], ["O", 0.8519, 0.5889, 0.7062], ["O", 0.829, 0.1642, 0.6492], ["O", 0.3845, 0.5519, 0.8472], ["O", 0.6594, 0.9358, 0.7142], ["O", 0.5478, 0.2748, 0.8503], ["O", 0.6553, 0.8247, 0.6485], ["Tm", 0.7512, 0.2399, 0.8676], ["O", 0.9784, 0.1588, 0.7016], ["O", 0.384, 0.2965, 0.6976], ["O", 0.1062, 0.2914, 0.7986], ["O", 0.1661, 0.3338, 0.6504], ["Tm", 0.5529, 0.8897, 0.881], ["O", 0.5013, 0.0151, 0.6493], ["Tm", 0.9814, 0.0792, 0.8608], ["O", 0.6736, 0.3193, 0.9617], ["O", 0.2051, 0.175, 0.7502], ["O", 0.3414, 0.171, 0.9645]]}, "structure_after_r2scan": {"lattice_angstrom": [[9.228, 5.328, 0.0], [-9.228, 5.328, 0.0], [0.0, 0.0, 44.775]], "sites_fractional": [["Si", 0.9994, 0.5051, 0.6131], ["Si", 0.1696, 0.8351, 0.612], ["Si", 0.9961, 0.9989, 0.6121], ["Si", 0.1646, 0.3351, 0.6129], ["Si", 0.3312, 0.6674, 0.6113], ["Si", 0.3319, 0.1662, 0.6115], ["Si", 0.4959, 0.4994, 0.6111], ["Si", 0.6619, 0.8299, 0.6127], ["Si", 0.5001, 0.0036, 0.6121], ["Si", 0.6668, 0.3404, 0.6121], ["Si", 0.834, 0.6713, 0.6112], ["Si", 0.8307, 0.1663, 0.6122], ["C", 0.1656, 0.6678, 0.5978], ["C", 0.3336, 0.0014, 0.5977], ["C", 0.1644, 0.1675, 0.5988], ["C", 0.3304, 0.5002, 0.5978], ["C", 0.4987, 0.8355, 0.5984], ["C", 0.4981, 0.3338, 0.5978], ["C", 0.6646, 0.6661, 0.5978], ["C", 0.8298, 0.999, 0.5983], ["C", 0.6665, 0.1711, 0.5988], ["C", 0.8334, 0.5037, 0.5981], ["C", 0.002, 0.8359, 0.5982], ["C", 0.9982, 0.3351, 0.5991], ["Si", 0.1662, 0.6667, 0.5559], ["Si", 0.3333, 0.9999, 0.5558], ["Si", 0.1661, 0.1669, 0.5562], ["Si", 0.3325, 0.4997, 0.5558], ["Si", 0.4998, 0.8339, 0.5561], ["Si", 0.4998, 0.3333, 0.5557], ["Si", 0.6662, 0.6665, 0.5558], ["Si", 0.8325, 0.9996, 0.5561], ["Si", 0.6666, 0.1675, 0.5561], ["Si", 0.8333, 0.5005, 0.556], ["Si", 0.0006, 0.8338, 0.5559], ["Si", 0.9998, 0.3338, 0.5564], ["C", 0.1667, 0.5, 0.5419], ["C", 0.3333, 0.8333, 0.5419], ["C", 0.1667, 1.0, 0.5419], ["C", 0.3333, 0.3333, 0.5419], ["C", 0.5, 0.6667, 0.5419], ["C", 0.5, 0.1667, 0.5419], ["C", 0.6667, 0.5, 0.5419], ["C", 0.8333, 0.8333, 0.5419], ["C", 0.6667, 1.0, 0.5419], ["C", 0.8333, 0.3333, 0.5419], ["C", 0.0, 0.6667, 0.5419], ["C", 0.0, 0.1667, 0.5419], ["Si", 0.1667, 0.5, 0.4996], ["Si", 0.3333, 0.8333, 0.4996], ["Si", 0.1667, 1.0, 0.4996], ["Si", 0.3333, 0.3333, 0.4996], ["Si", 0.5, 0.6667, 0.4996], ["Si", 0.5, 0.1667, 0.4996], ["Si", 0.6667, 0.5, 0.4996], ["Si", 0.8333, 0.8333, 0.4996], ["Si", 0.6667, 1.0, 0.4996], ["Si", 0.8333, 0.3333, 0.4996], ["Si", 0.0, 0.6667, 0.4996], ["Si", 0.0, 0.1667, 0.4996], ["C", 0.1667, 0.6667, 0.4855], ["C", 0.3333, 0.0, 0.4855], ["C", 0.1667, 0.1667, 0.4855], ["C", 0.3333, 0.5, 0.4855], ["C", 0.5, 0.8333, 0.4855], ["C", 0.5, 0.3333, 0.4855], ["C", 0.6667, 0.6667, 0.4855], ["C", 0.8333, 0.0, 0.4855], ["C", 0.6667, 0.1667, 0.4855], ["C", 0.8333, 0.5, 0.4855], ["C", 0.0, 0.8333, 0.4855], ["C", 0.0, 0.3333, 0.4855], ["Si", 0.1667, 0.6667, 0.4433], ["Si", 0.3333, 0.0, 0.4433], ["Si", 0.1667, 0.1667, 0.4433], ["Si", 0.3333, 0.5, 0.4433], ["Si", 0.5, 0.8333, 0.4433], ["Si", 0.5, 0.3333, 0.4433], ["Si", 0.6667, 0.6667, 0.4433], ["Si", 0.8333, 0.0, 0.4433], ["Si", 0.6667, 0.1667, 0.4433], ["Si", 0.8333, 0.5, 0.4433], ["Si", 0.0, 0.8333, 0.4433], ["Si", 0.0, 0.3333, 0.4433], ["C", 1.0, 0.5, 0.4294], ["C", 0.1667, 0.8333, 0.4294], ["C", 0.0, 0.0, 0.4294], ["C", 0.1667, 0.3333, 0.4294], ["C", 0.3333, 0.6667, 0.4294], ["C", 0.3333, 0.1667, 0.4294], ["C", 0.5, 0.5, 0.4294], ["C", 0.6667, 0.8333, 0.4294], ["C", 0.5, 1.0, 0.4294], ["C", 0.6667, 0.3333, 0.4294], ["C", 0.8333, 0.6667, 0.4294], ["C", 0.8333, 0.1667, 0.4294], ["Si", 1.0, 0.5, 0.3871], ["Si", 0.1667, 0.8333, 0.3871], ["Si", 0.0, 0.0, 0.3871], ["Si", 0.1667, 0.3333, 0.3871], ["Si", 0.3333, 0.6667, 0.3871], ["Si", 0.3333, 0.1667, 0.3871], ["Si", 0.5, 0.5, 0.3871], ["Si", 0.6667, 0.8333, 0.3871], ["Si", 0.5, 1.0, 0.3871], ["Si", 0.6667, 0.3333, 0.3871], ["Si", 0.8333, 0.6667, 0.3871], ["Si", 0.8333, 0.1667, 0.3871], ["C", 0.1667, 0.6667, 0.373], ["C", 0.3333, 0.0, 0.373], ["C", 0.1667, 0.1667, 0.373], ["C", 0.3333, 0.5, 0.373], ["C", 0.5, 0.8333, 0.373], ["C", 0.5, 0.3333, 0.373], ["C", 0.6667, 0.6667, 0.373], ["C", 0.8333, 0.0, 0.373], ["C", 0.6667, 0.1667, 0.373], ["C", 0.8333, 0.5, 0.373], ["C", 0.0, 0.8333, 0.373], ["C", 0.0, 0.3333, 0.373], ["H", 0.1667, 0.6667, 0.3491], ["H", 0.3333, 0.0, 0.3491], ["H", 0.1667, 0.1667, 0.3491], ["H", 0.3333, 0.5, 0.3491], ["H", 0.5, 0.8333, 0.3491], ["H", 0.5, 0.3333, 0.3491], ["H", 0.6667, 0.6667, 0.3491], ["H", 0.8333, 0.0, 0.3491], ["H", 0.6667, 0.1667, 0.3491], ["H", 0.8333, 0.5, 0.3491], ["H", 0.0, 0.8333, 0.3491], ["H", 0.0, 0.3333, 0.3491], ["Si", 0.0064, 0.5034, 0.9995], ["Si", 0.1693, 0.8341, 0.0006], ["Si", 0.0012, 0.9994, 0.9995], ["Si", 0.166, 0.3319, 0.9987], ["Si", 0.3406, 0.6644, 0.0005], ["Si", 0.3353, 0.1653, 0.0016], ["Si", 0.4965, 0.494, 0.0017], ["Si", 0.6685, 0.8335, 0.001], ["Si", 0.4988, 0.9941, 0.0004], ["Si", 0.6696, 0.3296, 0.9991], ["Si", 0.8305, 0.6655, 0.9967], ["Si", 0.8321, 0.1636, 0.0008], ["C", 0.1713, 0.6675, 0.0137], ["C", 0.3343, 0.9987, 0.0147], ["C", 0.1673, 0.1659, 0.0136], ["C", 0.3315, 0.4953, 0.0148], ["C", 0.5025, 0.8321, 0.0149], ["C", 0.504, 0.3311, 0.0143], ["C", 0.6657, 0.6637, 0.0136], ["C", 0.8361, 1.0, 0.0143], ["C", 0.666, 0.1635, 0.0141], ["C", 0.8356, 0.5004, 0.0118], ["C", 0.9989, 0.8307, 0.0127], ["C", 0.0001, 0.3333, 0.0132], ["Si", 0.1674, 0.6667, 0.0561], ["Si", 0.3334, 0.9997, 0.0565], ["Si", 0.1665, 0.1666, 0.056], ["Si", 0.3325, 0.4989, 0.0564], ["Si", 0.5004, 0.8331, 0.0565], ["Si", 0.5011, 0.3328, 0.0564], ["Si", 0.6667, 0.6661, 0.0559], ["Si", 0.8339, 0.0001, 0.0563], ["Si", 0.6663, 0.166, 0.0562], ["Si", 0.8336, 0.5003, 0.0553], ["Si", 0.9992, 0.8325, 0.0555], ["Si", 0.0002, 0.3335, 0.0558], ["C", 0.1667, 0.5, 0.0702], ["C", 0.3333, 0.8333, 0.0702], ["C", 0.1667, 1.0, 0.0702], ["C", 0.3333, 0.3333, 0.0702], ["C", 0.5, 0.6667, 0.0702], ["C", 0.5, 0.1667, 0.0702], ["C", 0.6667, 0.5, 0.0702], ["C", 0.8333, 0.8333, 0.0702], ["C", 0.6667, 1.0, 0.0702], ["C", 0.8333, 0.3333, 0.0702], ["C", 0.0, 0.6667, 0.0702], ["C", 0.0, 0.1667, 0.0702], ["Si", 0.1667, 0.5, 0.1125], ["Si", 0.3333, 0.8333, 0.1125], ["Si", 0.1667, 1.0, 0.1125], ["Si", 0.3333, 0.3333, 0.1125], ["Si", 0.5, 0.6667, 0.1125], ["Si", 0.5, 0.1667, 0.1125], ["Si", 0.6667, 0.5, 0.1125], ["Si", 0.8333, 0.8333, 0.1125], ["Si", 0.6667, 1.0, 0.1125], ["Si", 0.8333, 0.3333, 0.1125], ["Si", 0.0, 0.6667, 0.1125], ["Si", 0.0, 0.1667, 0.1125], ["C", 0.1667, 0.6667, 0.1266], ["C", 0.3333, 0.0, 0.1266], ["C", 0.1667, 0.1667, 0.1266], ["C", 0.3333, 0.5, 0.1266], ["C", 0.5, 0.8333, 0.1266], ["C", 0.5, 0.3333, 0.1266], ["C", 0.6667, 0.6667, 0.1266], ["C", 0.8333, 0.0, 0.1266], ["C", 0.6667, 0.1667, 0.1266], ["C", 0.8333, 0.5, 0.1266], ["C", 0.0, 0.8333, 0.1266], ["C", 0.0, 0.3333, 0.1266], ["Si", 0.1667, 0.6667, 0.1687], ["Si", 0.3333, 0.0, 0.1687], ["Si", 0.1667, 0.1667, 0.1687], ["Si", 0.3333, 0.5, 0.1687], ["Si", 0.5, 0.8333, 0.1687], ["Si", 0.5, 0.3333, 0.1687], ["Si", 0.6667, 0.6667, 0.1687], ["Si", 0.8333, 0.0, 0.1687], ["Si", 0.6667, 0.1667, 0.1687], ["Si", 0.8333, 0.5, 0.1687], ["Si", 0.0, 0.8333, 0.1687], ["Si", 0.0, 0.3333, 0.1687], ["C", 1.0, 0.5, 0.1826], ["C", 0.1667, 0.8333, 0.1826], ["C", 0.0, 0.0, 0.1826], ["C", 0.1667, 0.3333, 0.1826], ["C", 0.3333, 0.6667, 0.1826], ["C", 0.3333, 0.1667, 0.1826], ["C", 0.5, 0.5, 0.1826], ["C", 0.6667, 0.8333, 0.1826], ["C", 0.5, 1.0, 0.1826], ["C", 0.6667, 0.3333, 0.1826], ["C", 0.8333, 0.6667, 0.1826], ["C", 0.8333, 0.1667, 0.1826], ["Si", 1.0, 0.5, 0.2249], ["Si", 0.1667, 0.8333, 0.2249], ["Si", 0.0, 0.0, 0.2249], ["Si", 0.1667, 0.3333, 0.2249], ["Si", 0.3333, 0.6667, 0.2249], ["Si", 0.3333, 0.1667, 0.2249], ["Si", 0.5, 0.5, 0.2249], ["Si", 0.6667, 0.8333, 0.2249], ["Si", 0.5, 1.0, 0.2249], ["Si", 0.6667, 0.3333, 0.2249], ["Si", 0.8333, 0.6667, 0.2249], ["Si", 0.8333, 0.1667, 0.2249], ["C", 0.1667, 0.6667, 0.239], ["C", 0.3333, 0.0, 0.239], ["C", 0.1667, 0.1667, 0.239], ["C", 0.3333, 0.5, 0.239], ["C", 0.5, 0.8333, 0.239], ["C", 0.5, 0.3333, 0.239], ["C", 0.6667, 0.6667, 0.239], ["C", 0.8333, 0.0, 0.239], ["C", 0.6667, 0.1667, 0.239], ["C", 0.8333, 0.5, 0.239], ["C", 0.0, 0.8333, 0.239], ["C", 0.0, 0.3333, 0.239], ["H", 0.1667, 0.6667, 0.2629], ["H", 0.3333, 0.0, 0.2629], ["H", 0.1667, 0.1667, 0.2629], ["H", 0.3333, 0.5, 0.2629], ["H", 0.5, 0.8333, 0.2629], ["H", 0.5, 0.3333, 0.2629], ["H", 0.6667, 0.6667, 0.2629], ["H", 0.8333, 0.0, 0.2629], ["H", 0.6667, 0.1667, 0.2629], ["H", 0.8333, 0.5, 0.2629], ["H", 0.0, 0.8333, 0.2629], ["H", 0.0, 0.3333, 0.2629], ["O", 0.353, 0.5268, 0.7569], ["Tm", 0.9499, 0.341, 0.6795], ["Tm", 0.8687, 0.3395, 0.9363], ["O", 0.9652, 0.9625, 0.9007], ["Tm", 0.5065, 0.1842, 0.6772], ["Tm", 0.2327, 0.6595, 0.856], ["O", 0.6782, 0.8387, 0.9647], ["Tm", 0.014, 0.7646, 0.6821], ["O", 0.1769, 0.8388, 0.9637], ["O", 0.4232, 0.8258, 0.7581], ["O", 0.8081, 0.5266, 0.7901], ["Tm", 0.1575, 0.1529, 0.6775], ["O", 0.4889, 0.4674, 0.9046], ["O", 0.6683, 0.826, 0.907], ["O", 0.7917, 0.2711, 0.8217], ["O", 0.9889, 0.9946, 0.6489], ["O", 0.3053, 0.1126, 0.9104], ["O", 0.8918, 0.197, 0.9001], ["O", 0.8299, 0.1457, 0.763], ["O", 0.6638, 0.3567, 0.6493], ["Tm", 0.8061, 0.4516, 0.741], ["O", 0.4826, 0.4772, 0.9651], ["O", 0.0043, 0.4628, 0.7561], ["Tm", 0.4984, 0.1402, 0.9367], ["O", 0.1952, 0.134, 0.8504], ["O", 0.3927, 0.7001, 0.7058], ["O", 0.3299, 0.6654, 0.6478], ["Tm", 0.1059, 0.9332, 0.9296], ["O", 0.9351, 0.9703, 0.817], ["Tm", 0.3232, 0.3212, 0.936], ["O", 0.6663, 0.7875, 0.7862], ["O", 0.2258, 0.9752, 0.7828], ["Tm", 0.5101, 0.4677, 0.8582], ["O", 0.1469, 0.443, 0.7081], ["O", 0.8147, 0.667, 0.96], ["O", 0.9968, 0.5117, 0.6495], ["O", 0.4342, 0.0228, 0.7107], ["O", 0.8381, 0.6815, 0.6481], ["Tm", 0.3176, 0.4966, 0.8029], ["Tm", 0.5536, 0.7359, 0.7401], ["Tm", 0.6692, 0.5366, 0.6754], ["O", 0.5342, 0.5442, 0.7117], ["O", 0.7328, 0.6272, 0.8495], ["Tm", 0.3557, 0.0785, 0.8663], ["O", 0.5823, 0.3004, 0.7545], ["O", 0.9996, 0.0005, 0.9624], ["O", 0.1656, 0.3294, 0.9621], ["O", 0.3568, 0.8873, 0.8463], ["O", 0.8279, 0.1609, 0.9638], ["O", 0.4194, 0.3572, 0.8028], ["Tm", 0.3526, 0.836, 0.6787], ["O", 0.1815, 0.8354, 0.6488], ["O", 0.332, 0.1627, 0.6481], ["Tm", 0.609, 0.2959, 0.8026], ["O", 0.4897, 0.9864, 0.964], ["Tm", 0.7497, 0.0326, 0.803], ["Tm", 0.6267, 0.6519, 0.9372], ["O", 0.5455, 0.068, 0.8941], ["Tm", 0.1664, 0.1333, 0.802], ["Tm", 0.0405, 0.2685, 0.7446], ["O", 0.7501, 0.2755, 0.7082], ["Tm", 0.833, 0.004, 0.9333], ["Tm", 0.2219, 0.6301, 0.739], ["Tm", 0.3516, 0.8826, 0.7967], ["Tm", 0.2421, 0.0086, 0.7331], ["O", 0.2168, 0.6383, 0.8049], ["Tm", 0.4198, 0.3653, 0.745], ["O", 0.3524, 0.6615, 0.9646], ["O", 0.4887, 0.4958, 0.6478], ["Tm", 0.8027, 0.9845, 0.6777], ["O", 0.332, 0.7113, 0.8984], ["O", 0.0037, 0.5514, 0.8499], ["O", 0.7331, 0.0183, 0.852], ["O", 0.563, 0.0701, 0.7916], ["O", 0.1749, 0.7743, 0.7132], ["O", 0.0794, 0.7468, 0.9043], ["O", 0.0698, 0.9586, 0.7044], ["Tm", 0.9809, 0.4553, 0.8046], ["O", 0.7897, 0.4044, 0.899], ["Tm", 0.8918, 0.6087, 0.8793], ["Tm", 0.3438, 0.5212, 0.6791], ["O", 0.0222, 0.5132, 0.9618], ["Tm", 0.805, 0.7322, 0.8072], ["Tm", 0.2129, 0.6905, 0.9376], ["Tm", 0.6219, 0.0804, 0.7398], ["O", 0.8379, 0.6012, 0.7083], ["O", 0.8276, 0.1609, 0.6492], ["O", 0.3966, 0.5865, 0.8471], ["O", 0.673, 0.9344, 0.7165], ["O", 0.5426, 0.2701, 0.8509], ["O", 0.657, 0.821, 0.6489], ["Tm", 0.7365, 0.2248, 0.8682], ["O", 0.9806, 0.1677, 0.7006], ["O", 0.3564, 0.2287, 0.7054], ["O", 0.1018, 0.3163, 0.8028], ["O", 0.1648, 0.3369, 0.6502], ["Tm", 0.5396, 0.8677, 0.8798], ["O", 0.4994, 0.0132, 0.6492], ["Tm", 0.9648, 0.0719, 0.8637], ["O", 0.6745, 0.3153, 0.9616], ["O", 0.1942, 0.1921, 0.7543], ["O", 0.3424, 0.1689, 0.9647]]}, "definitions": "The barrier for holes is the channel's valence edge less the insulator's, and that for electrons is the insulator's conduction edge less the channel's. By our own rule, the glass's valence edge passes over one filled level for every 20 anions, which in oxides usually puts it 0.2 to 0.7 eV under the highest, and with nitrogen can put it further. Its conduction edge passes over up to as many empty levels that are spread over fewer than ten atoms.", "run_times": ["r²SCAN and HSE06 on the channel's crystal in our DFT code (8 atoms): 8 s on 16 vCPUs (Intel Xeon).", "melt, quench and vibrations of the glass with PET-MAD, 6 runs (100 atoms): 1,040 to 2,305 s each on 4 vCPUs (AMD EPYC, Intel Xeon).", "r²SCAN relaxation of the glass in our DFT code, 6 runs (100 atoms): 101 to 878 s each on 16 vCPUs (AMD EPYC, Intel Xeon).", "levels of the glass in our DFT code, once with HSE06 and twice with dielectric-dependent PBE0, 6 runs (100 atoms): 205 to 472 s each on 16 vCPUs (AMD EPYC, Intel Xeon).", "melt and quench of the insulator on the channel with PET-MAD, 10 runs (270 atoms): 822 to 1,929 s each on 16 vCPUs (AMD EPYC, Intel Xeon).", "r²SCAN relaxation of the stack in our DFT code, 10 runs (366 atoms): 177 to 464 s each on 16 vCPUs (AMD EPYC, Intel Xeon)."]}